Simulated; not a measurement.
{"formula": "Ba2Sr3As4", "space_group": "P2_1/c", "property": "point defect", "of": {"defect": "N on As's site", "site": ["As", "4e", 0.3954, 0.5349, 0.6785]}, "method": {"name": "HSE06 supercell at one k-point, with the atoms held where r²SCAN+rVV10 left them after a search in PBEsol, and corrected for its size", "program": "VASP 6.6.1, with our DFT code for the band gap and the permittivities, and pydefect 0.10.1 for the correction", "known_error": "This sort of defect wasn't checked systematically, but donors' levels deeper than 0.1 eV were 0.3 eV from measured ones on average, and anion vacancies' 0.5 eV."}, "caution": "Some of these results are doubtful; see the notes after them.", "values": {"host_band_gap_eV": 1.29, "stable_charges": null, "transition_levels": [{"charges": "+3/+2", "above_valence_band_eV": null, "below_conduction_band_eV": null}, {"charges": "+2/0", "above_valence_band_eV": null, "below_conduction_band_eV": null}, {"charges": "0/-2", "above_valence_band_eV": null, "below_conduction_band_eV": null}]}, "structure": {"cell": {"a": 8.911, "b": 8.352, "c": 8.284, "beta": 114.13}, "sites": [["Ba", "4e", 0.3058, 0.1785, 0.4529], ["Sr", "2a", 0, 0, 0], ["Sr", "4e", 0.2854, 0.6516, 0.288], ["As", "4e", 0.003, 0.1085, 0.6097], ["As", "4e", 0.3954, 0.5349, 0.6785]], "relaxed_in": "r²SCAN+rVV10", "starting_structure": "a guess, made by putting other elements into another crystal's structure, and relaxing or resizing it with learned potentials"}, "ground_state": {"method": "r²SCAN+rVV10", "program": "our DFT code", "energy_above_hull_meV_per_atom": 0, "magnetic_order": "none"}, "notes_on_the_results": {"notes": ["Charges from +4 to −2 were calculated, in a supercell of 54 atoms whose images lie 11.8 Å apart. There, at one k-point, VASP relaxed 22 defect structures with PBEsol, and then, with r²SCAN+rVV10, the best at each charge that the defect held. A relaxation stops, often at its first step in the second functional, once it is predicted to gain under 4 meV more in the first or 8 meV in the second, and that gain is counted. One that runs out of steps may have up to 50 meV left. The size correction (after Kumagai and Oba) uses a static permittivity of 18 to 21 by axis. Of two sites it is on the one that is lowest at a charge of 0, by 0.57 eV in PBEsol. Its other charges were started only there, and on another site its levels may differ.", "VASP then ran HSE06 on four of the defect's structures and on the perfect cell, with the atoms held. Those are the states that were stable in r²SCAN or might become so, and the hybrid hasn't tested any other charge. The valence-band top is the perfect cell's highest level, moved by r²SCAN's step from its k-point to the true top, and the gap of 1.3 eV is HSE06's by our DFT code.", "The study in r²SCAN has these doubts. At a charge of −2, but for the move of the conduction-band bottom to HSE06's, electrons are bound hardly more deeply than in the perfect crystal, if at all, and may lie on the host. So that charge isn't counted. Whether a charge more negative than 0 is stable isn't known, since that turns on an energy that this method can't give. The hybrid ran only on its structures, so a level beside a charge of −2 isn't settled here either.", "As the Fermi level rises through the gap, the defect's charge seems to go from +3 to +2, then 0, then −2. (+3/+2) isn't settled, and came out 0.02 eV above the valence-band top and 1.27 eV below the conduction-band bottom. (+2/0) isn't settled: at a charge of +1, its electron might trap itself in so polar a crystal, and no distortion that would trap it was calculated. Whatever that state's energy, the charges +2 and 0 cross 0.15 eV above the valence-band top and 1.14 eV below the conduction-band bottom. The charge of 0 may not be stable at all, since the state at a charge of +1 may lie lower. (0/−2) isn't settled: at a charge of −1, its hole might trap itself in so polar a crystal, and no distortion that would trap it was calculated. Whatever that state's energy, the charges 0 and −2 cross 0.93 eV above the valence-band top and 0.36 eV below the conduction-band bottom. The charge of 0 may not be stable at all, since the state at a charge of −1 may lie lower.", "Counting from the valence-band top, the study from r²SCAN+rVV10's energies, in the same gap, has (+2/0) unsettled at 0.01 eV; (0/−2) unsettled at 0.86 eV. Not all of that study's levels are settled.", "At a charge of 0, it has 4 Sr at 2.59 to 2.83 Å and 2 Ba at 2.82 to 3.28 Å, where As had 4 Sr at 3.06 to 3.23 Å and 3 Ba at 3.23 to 3.43 Å, and lies 0.5 Å off the site, and one Sr atom has moved 0.8 Å towards the defect's site. At a charge of −2, it has 4 Sr at 2.60 to 2.81 Å and 2 Ba at 2.84 to 3.25 Å, where As had 4 Sr at 3.06 to 3.23 Å and 3 Ba at 3.23 to 3.43 Å, and lies 0.5 Å off the site, and one Sr atom has moved 0.8 Å towards the defect's site. At a charge of +2, it has 1 As at 1.98 Å, 2 Sr at 2.51 Å and 1 Ba at 2.86 Å, where As had 4 Sr at 3.06 to 3.23 Å and 3 Ba at 3.23 to 3.43 Å, and lies 2.0 Å off the site. At a charge of +3, with one unpaired electron and 79% of the atoms' spin on one N and one As, it has 1 As at 1.89 Å, 2 Sr at 2.55 Å and 1 Ba at 2.92 Å, where As had 4 Sr at 3.06 to 3.23 Å and 3 Ba at 3.23 to 3.43 Å, and lies 2.1 Å off the site.", "So near the valence-band top, and at so high a charge, (+3/+2) may not lie in the gap at all, given the error of the correction for the cell's size.", "At a charge of +2 and +3 it has moved so far that it is really an interstitial beside a vacancy. An electron that might trap itself beside it wasn't sought. Only the nearest neighbours are listed, so longer bonds may be left out.", "The remaining notes are on the crystal's structure and ground state.", "At its size, the gap in r²SCAN+rVV10 is typically 20 to 40% too narrow, by our tests, and can be under half the real one."]}, "run_times": {"this_property": ["Our DFT code, r²SCAN single point (18 atoms, 16 k-points): 13 s on 4 vCPUs (Intel Xeon).", "Our DFT code, r²SCAN single point (18 atoms, 72 k-points): 20 s on 16 vCPUs (Intel Xeon).", "Our DFT code, r²SCAN single point with band energies, 4 runs (18 atoms, 16 k-points): from 10 s (bands at 20 k-points) to 20 s (bands at 55 k-points) on 16 vCPUs (Intel Xeon), summing to 61 s.", "Our DFT code, r²SCAN single point with band energies, 3 runs (18 atoms): from 24 s (16 k-points, bands at 5 k-points) to 43 s (36 k-points, bands at 4 k-points) on 4 vCPUs (Intel Xeon), summing to 92 s.", "Our DFT code, HSE06 single point with band energies (18 atoms, 36 k-points, bands at 7 k-points): 10 min on 32 vCPUs (Intel Xeon).", "Our DFT code, r²SCAN DFPT Γ-point phonons, permittivity and Born charges with their ground state (18 atoms, 40 k-points, 192-point k-mesh for the field's response in a reduced basis): 27 min on 16 vCPUs (Intel Xeon).", "pydefect, finite-size charge corrections, 28 runs: 2 to 3 s each on 4 vCPUs, summing to 58 s.", "Its runs, timed or not, include those on the perfect crystal, and the semilocal search for the defect's structures."]}}